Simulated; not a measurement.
{"property": "adsorption energy", "adsorbate": "SiH2(NEt2)2", "adsorbate_name": "bis(diethylamino)silane", "adsorbate_formula": "C8H22N2Si", "surface": "TiN(111), with a full layer of O in the places of the next N", "series": ["Adsorption of the disubstituted silanes, SiH2X2, on TiN(111), with a full layer of O in the places of the next N, changing the group X", "Adsorption of SiH2(NEt2)2 on TiN(111), changing how the surface is ended"], "definition": "The energy of the slab with one adsorbate, less those of the relaxed clean slab and the free adsorbate, so that a negative one means binding. It has no zero-point, thermal or spin–orbit term.", "method": "Plane-wave PAW DFT, with a dipole correction and Gaussian smearing of 0.2 eV, extrapolated to none. r²SCAN+rVV10 relaxed the slabs at a cutoff of 570 eV with a shifted 2×2 mesh, and their energies are single points with a shifted 3×3 mesh. rev-vdW-DF2 and vdW-DF2 each relaxed the lowest structure and its references again, with no search of its own (so a looser form may be lower in it) and with the slab scaled to its own lattice, at 510 eV (570 for vdW-DF2). The free adsorbate is in a box, at Γ with 0.01 eV of smearing, relaxed from a conformer that the learned potential OrbMol chose. The DFT code's cutoffs are the middle of a smooth edge, and its single points have its search for lower electronic states. The slab's runs have no spin.", "slab": "The slab was cut from the bulk crystal, with 7 atomic layers, of which 4 are Ti. The lowest 3 are held at the bulk's places. A held layer of O covers its back. Its pattern was then repeated in a wider cell. Its cell has 76 Ti, 57 N and 38 O, and one adsorbate on one side, which is 0.68 per nm².", "search": "The learned potential PET-MAD with D3 and another learned potential proposed poses from 240 starts and 48 further moves. DFT took a few steps in 12 trials, and went on to relax 5. The search was for the whole molecule, and didn't look for its reactions, whose products may lie much lower. Starts were put in contact, so a barrier may lie between the gas and a structure here.", "known_errors": "This sort of face wasn't checked against measurements. On others r²SCAN+rVV10 mostly bound small adsorbates too strongly, with mean errors of 23% for atoms, radicals and CO on bare metals, 31% for other molecules there and 41% on bare conducting compounds. Against the RPA on its own structures, on Cu, Ru, Mo and TiN, r²SCAN+rVV10 bound molecules more strongly by 0.42 eV on average (44%, in 38 cases), and atoms and radicals by 0.45 eV (12%, in 17). rev-vdW-DF2 did so by 21% and 13%. In 70 random cases, two searches that were at least as thorough as this one differed by over 0.05 eV in five (by up to 1.2 eV, or about 50%), and in a sixth only one of them found a minimum with the molecule whole. So a lower structure is missed in a few per cent or more. In 25 cases, 1.3 to 2 times the area moved the energy by 0.02 eV on average (1%), and 0.19 at most. On ten metallic faces two more held layers moved CO's and O's energies by 0.06 eV on average (2%), and by 0.13 at most.", "notes": ["The full, ordered layer is an idealised ending."], "adsorption_energy_eV": {"r²SCAN+rVV10": -1.36, "rev-vdW-DF2": -1.18, "vdW-DF2": -1.72}, "agreement": "The 3 functionals agree on the sign. They span 0.54 eV, or 40% of r²SCAN+rVV10's value.", "lower_product_from_another_start": {"about": "So in r²SCAN+rVV10 the whole adsorbate is at best metastable. The barrier to this wasn't calculated and may be high, and other products may lie lower.", "binding": "Its Si is bonded to 1 O of the surface. It has rearranged. Within the adsorbate 1 Si–H bond opened and 1 N–H bond formed.", "energy_from_the_same_zero_eV": {"r²SCAN+rVV10": -2.49, "rev-vdW-DF2": -2.42, "vdW-DF2": -1.86}}, "in_r²SCAN+rVV10": {"geometry": {"about": "A bond here is a distance within 0.4 Å of the sum of two covalent radii, or 0.3 Å with H.", "binding": "1 of its N is bonded to 1 Ti of the surface. Within the slab 3 Ti–N bonds opened.", "bonds_to_the_surface": {"adsorbate N (which had bonds to 2 C and 1 Si) to surface Ti (which had 3 N and 3 O among its neighbours)": {"ang": [2.12], "bond_index_ICOBI": [0.52]}}, "height_of_its_lowest_N_over_the_outermost_O_ang": 2.72, "its_most_changed_bonds_free_and_adsorbed_ang": {"Si–N": [[1.711, 1.849], [1.713, 1.686]], "C–N": [[1.458, 1.508], [1.455, 1.503], [1.455, 1.473], [1.457, 1.462]], "Si–H": [[1.489, 1.479], [1.491, 1.482]]}, "angles_free_and_adsorbed_deg": {"at its bonded N": [[115.8, 119.7, 124.4], [110.6, 111.9, 113.7]]}, "largest_move_in_the_slab_but_for_H_ang": {"Ti": 1.59}, "shortest_distance_to_its_periodic_images_ang": 4.91}, "parts_of_the_energy_eV": {"straining_the_slab": 1.49, "straining_the_adsorbate": 0.53, "between_its_periodic_images_without_the_slab": -0.01, "joining_the_two_in_those_shapes": -3.37}, "rVV10's_term_within_the_whole_eV": -0.6, "bader_charges_e": {"net_on_the_adsorbate's_atoms": 0.22, "at_its_closest_bonds_before_and_after": {"adsorbate N (which had bonds to 2 C and 1 Si)": [-1.55, -1.47], "surface Ti (which had 3 N and 3 O among its neighbours)": [2.09, 2.18]}}, "dipole_of_the_free_adsorbate_debye": 1.08, "work_function_clean_and_covered_eV": [5.63, 3.6], "d_band_centre_of_the_clean_site_from_the_fermi_level_eV": {"Ti": 0.69}, "other_relaxed_structures": [{"binding": "1 of its N is bonded to 1 Ti of the surface. Within the slab 3 Ti–N bonds opened.", "closest_bonds": ["adsorbate N (which had bonds to 2 C and 1 Si) to surface Ti (which had 3 N and 3 O among its neighbours), 2.12 Å"], "energy_from_the_same_zero_eV": -1.32}, {"binding": "1 of its N is bonded to 1 Ti of the surface. Within the slab 3 Ti–N bonds opened.", "closest_bonds": ["adsorbate N (which had bonds to 2 C and 1 Si) to surface Ti (which had 3 N and 3 O among its neighbours), 2.12 Å"], "energy_from_the_same_zero_eV": -1.29}, {"binding": "No atom of it is within bonding distance of the surface, and it has no ordinary hydrogen bond.", "energy_from_the_same_zero_eV": -0.85}], "structure": {"about": "In Å, from the slab's nearest atom, with z along the outward normal.", "cell_ang": [[13.02, 0.0, 0.0], [-6.51, 11.276, 0.0], [0.0, 0.0, 33.0]], "adsorbate": ["Si 0.74 1.32 2.86", "H 0.42 2.31 1.81", "H -0.11 1.42 4.07", "C 1.43 -1.98 3.54", "C 1.25 -1.36 2.17", "N 0.21 -0.27 2.10", "C -1.10 -0.75 2.66", "C -2.26 0.18 2.37", "H 1.64 -1.22 4.31", "H 0.56 -2.56 3.85", "H 2.29 -2.66 3.50", "H 2.19 -0.93 1.82", "H 0.97 -2.14 1.46", "H -1.29 -1.74 2.23", "H -0.98 -0.88 3.74", "H -2.51 0.22 1.31", "H -2.08 1.19 2.72", "H -3.15 -0.20 2.87", "C 4.59 0.98 2.29", "C 3.40 1.91 2.41", "N 2.36 1.43 3.33", "C 2.78 1.17 4.70", "C 3.42 2.37 5.38", "H 4.31 0.00 1.89", "H 5.09 0.83 3.25", "H 5.33 1.41 1.61", "H 3.74 2.90 2.73", "H 2.95 2.05 1.42", "H 1.90 0.87 5.28", "H 3.47 0.32 4.73", "H 4.36 2.65 4.89", "H 2.75 3.23 5.35", "H 3.64 2.14 6.42"], "nearest_atoms_of_the_slab": ["Ti 0.00 0.00 0.00", "O -3.44 -0.39 -0.64", "O 4.10 1.99 -0.67", "O 2.04 -2.76 -0.64", "O -1.05 1.39 -0.50", "O 1.72 0.21 -0.49", "O -0.70 -1.59 -0.50", "O 4.44 -0.99 -0.66", "O 1.37 3.16 -0.64", "O 6.83 0.79 -0.66", "Ti -2.72 1.16 -1.67", "Ti 2.35 1.78 -1.68", "Ti 5.10 0.59 -1.56", "Ti 0.34 -2.93 -1.67", "O -3.78 2.57 -0.66", "O 6.50 3.76 -0.65", "O -0.35 -4.55 -0.66", "Ti 2.70 -1.18 -1.67", "Ti -2.39 -1.75 -1.67", "Ti -0.33 2.94 -1.66", "O 3.76 4.95 -0.66", "O -1.38 4.36 -0.65", "O -3.10 -3.36 -0.65", "Ti 4.79 3.56 -1.59", "N 1.05 -1.42 -2.87", "N 0.69 1.64 -2.87", "N -1.78 -0.20 -2.87"]}}, "as_the_other_functionals_relaxed_it": {"rev-vdW-DF2": {"lattice_longer_by_percent": 0.1, "bond_from_its_N_to_Ti_ang": 2.14}, "vdW-DF2": {"lattice_longer_by_percent": 2.5, "bond_from_its_N_to_Ti_ang": 2.18}}, "orbital_levels_from_the_vacuum_eV": {"about": "An empty level within 1.2 eV of the vacuum is left out.", "r²SCAN+rVV10": {"free_adsorbate": {"highest_filled": -4.99}}}, "runs_below": "They are those on the slab with its adsorbate, and any that ran out of memory. The references' had like inputs, and are left out with their warnings. The first steps were stopped after six on purpose, which the DFT code can call a failure.", "run_times": ["relaxations with a learned potential, and not DFT (204 atoms): 62 s on one shared H100.", "search for poses with the learned potential PET-MAD-S 1.6.0 and D3 (204 atoms): 4,053 s on 16 vCPUs (AMD EPYC).", "run in the DFT code that needed more memory, 14 runs: 151 to 1,168 s each on 8 vCPUs (AMD EPYC, Intel Xeon).", "r²SCAN+rVV10 first steps from several poses in the DFT code, 4 runs (204 atoms): 836 to 4,617 s each on 16 vCPUs (AMD EPYC, Intel Xeon).", "r²SCAN+rVV10 relaxation, 5 runs (204 atoms): 389 to 1,700 s each on 16 vCPUs (AMD EPYC, Intel Xeon).", "r²SCAN+rVV10 single point, 5 runs (204 atoms): 468 to 1,169 s each on 32 vCPUs (AMD EPYC, Intel Xeon).", "rev-vdW-DF2 relaxation, 2 runs (204 atoms): 691 to 1,094 s each on 16 vCPUs (Intel Xeon).", "rev-vdW-DF2 single point, 2 runs (204 atoms): 139 to 372 s each on 32 vCPUs (AMD EPYC, Intel Xeon).", "vdW-DF2 relaxation, 2 runs (204 atoms): 846 to 932 s each on 16 vCPUs (AMD EPYC, Intel Xeon).", "vdW-DF2 single point, 2 runs (204 atoms): 134 to 206 s each on 32 vCPUs (AMD EPYC).", "run in the DFT code that needed more memory: 967 s on 16 vCPUs (AMD EPYC)."]}